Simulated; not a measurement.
{"formula": "PdP2", "space_group": "Pa-3", "property": "refractive index and optical absorption", "method": {"name": "r²SCAN by independent particles, moved to HSE06's gap, without excitons, local fields, phonons or spin–orbit coupling", "program": "dft", "known_error": "In our tests on 54 crystals with direct gaps over 1.2 eV, it missed the refractive index measured below the gap by 3% on average, while Abbe numbers were about a quarter too high, and absorption near the edge was often only half the measured."}, "notes": ["The onsets share the error of HSE06's gap. In our tests on nine compounds of Pd, Pt or Ir without moments, none an oxide, fluoride or chloride, HSE06 missed the measured gap by 0.3 eV on average, either way.", "Coordinates of k are in the reciprocal axes of the conventional cell."], "caution": "Some of these results are doubtful; see the notes after them.", "values": {"refractive_index_at_long_wavelengths": 5.13, "electronic_permittivity": 26.3, "refractive_index_at_589_nm": 4.79, "abbe_number": null, "onset_of_direct_absorption_at_1_per_μm_eV": 1.09, "onset_above_band_gap_eV": 0.72, "onset_of_direct_absorption_at_10_per_μm_eV": 1.2, "direct_absorption_at_589_nm_per_μm": 61, "efficiency_of_an_ideal_solar_cell_0.5_μm_thick_by_direct_absorption_percent": 5.1}, "structure": {"cell": {"a": 5.741}, "sites": [["Pd", "4a", 0, 0, 0], ["P", "8c", 0.3907, 0.3907, 0.3907]], "relaxed_in": "r²SCAN", "starting_structure": "a calculated one from the Alexandria database"}, "ground_state": {"method": "r²SCAN", "program": "dft", "energy_above_hull_meV_per_atom": 59, "magnetic_order": "none"}, "notes_on_the_results": {"notes": ["Every transition is moved up by 0.26 eV, which makes the least direct gap 1.09 eV, as in HSE06. The band gap in HSE06 is 0.37 eV, and without phonons nothing is absorbed between the two.", "The transition across r²SCAN's least direct gap, at a point near k = (0.4, 0, 0.36), is allowed: its Kane energy 2|p|²/m is 2.35 eV, as a mean over polarisations.", "Up to 8 eV, the mean ε₂, smoothed by 0.1 eV, has peaks of 34 at 1.7 eV and 29 at 2.7 eV.", "Light of 589 nm lies above the direct gap, so the index there is the real part of a complex one, which we haven't tested and which can change fast with the wavelength. The index doesn't rise from 656 nm to 486, where it is 5.14 and 4.71, so it has no Abbe number.", "Sunlight (AM1.5G) offers 67.3 mA/cm² above the band gap of 0.37 eV, of which a film 500 nm thick on a mirror, with no reflection at its front, absorbs 44.3 by direct transitions. With only the radiative loss of a perfect absorber with that gap, a film's efficiency would be 5.1%. With so indirect a gap a real film also absorbs with a phonon's help, as silicon does, and could be far more efficient.", "The remaining notes are on the crystal's structure and ground state.", "The crystal lies 59 meV per atom above another structure of this formula, one from the Materials Project in space group C2/c.", "In r²SCAN, a gap as narrow as this crystal's is often half the real one, or less."]}, "run_times": {"this_property": ["HSE06 single point with band energies (12 atoms, 5×5×5 k-mesh, bands at 4 k-points): 19 s on 16 vCPUs (AMD EPYC).", "r²SCAN single point with independent-particle optics (12 atoms, 250 k-points, 116 bands, k·p interpolation between the k-points): 38 s on 4 vCPUs (AMD EPYC).", "r²SCAN single point with independent-particle optics (12 atoms, 250 k-points, 1 k-point for the optics, 37 empty bands): 13 s on 4 vCPUs (AMD EPYC).", "Together these used 8.5 vCPU-minutes."]}}